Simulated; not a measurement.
{"formula": "PuZn3P3", "space_group": "Cmcm", "property": "relaxed structure and formation energy", "method": {"name": "r²SCAN", "program": "dft", "known_error": "On compounds of Pa to Cm in our tests, with or without rVV10, it missed over 50 measured formation enthalpies by 0.07 to 0.08 eV per atom and 147 volumes by 2.2% on average."}, "notes": ["A learned potential took the relaxation's first steps, and DFT finished it. No distortion of lower symmetry was looked for, except any that an order of spins or orbitals brings, so the crystal may be unstable against one.", "The values with spin–orbit coupling rest on a further run, with no atom moved and the spins started along c. All the others leave it out. With Pa to Cm we haven't tested the coupling's effect on the formation energy against measurement, and it can differ much between functionals and between programs.", "The hull is built from a list of measured and predicted phases of these elements, in the same method. Most of those were relaxed by a learned potential and then loosely by DFT, which in a few left the potential's cell as it was.", "In our tests the cohesive energies of Th to Cm missed by up to 1 eV per atom.", "The density takes Pu's mass number as 244.", "A label such as Zn1 counts that element's sites, in the structure's order.", "A partly filled 5f shell has several states in r²SCAN, and a calculation can end in one that is up to 0.1 eV per atom above the lowest, with another gap and another ranking of the magnetic orders. An order of the 5f electrons can distort a crystal far more here than it really does: in our tests it strained a cubic one by 3.5%.", "The moments on plutonium are the spins alone, without the orbital moment, which opposes the spin and is usually as large or larger. The real moments on plutonium, and their order, may be quite different, or they may vanish. With five 5f electrons plutonium's real moment is about 1 μB at most, and with six it is zero, so a larger spin here doesn't mean a larger real moment.", "Plutonium has no stable isotope, so this crystal is radioactive.", "Its gap is called direct or indirect in the zone of the magnetic cell, which is twice as large as the crystal's primitive cell and folds its bands.", "r²SCAN can choose the wrong magnetic order, or give one to a crystal that really has none."], "caution": "Some of these results are doubtful; see the notes after them.", "structure": {"cell": {"a": 4.002, "b": 6.933, "c": 19.69}, "sites": [["Pu", "4a", 0, 0, 0], ["Zn", "4c", 0, 0.3715, 0.25], ["Zn", "8f", 0, 0.3368, 0.6292], ["P", "4c", 0, 0.7068, 0.25], ["P", "8f", 0, 0.3321, 0.0861]], "relaxed_in": "r²SCAN", "before_relaxation": {"source": "a guess, made by putting other elements into another crystal's structure, and relaxing or resizing it with learned potentials", "space_group": "P6_3/mmc", "cell": {"a": 4.006, "c": 19.599}, "sites": [["Pu", "2a", 0, 0, 0], ["Zn", "2c", "1/3", "2/3", 0.25], ["Zn", "4f", "1/3", "2/3", 0.6282], ["P", "2d", "1/3", "2/3", 0.75], ["P", "4f", "1/3", "2/3", 0.0838]]}}, "values": {"formation_energy_eV_per_atom": -0.676, "energy_above_hull_meV_per_atom": 0, "cohesive_energy_eV_per_atom": 3.22, "band_gap_eV": 0.23, "gap_is_direct": false, "least_direct_gap_eV": 0.4, "density_g_per_cm3": 6.48, "volume_Å3_per_atom": 19.51, "magnetic_order": "antiferromagnetic", "kind_of_order_is_decided_in_this_method": true, "net_moment_μB_per_formula_unit": 0.0, "formation_energy_with_spin_orbit_eV_per_atom": -0.669, "band_gap_with_spin_orbit_eV": 0.29, "dimensions_of_bonding": 3, "is_polar": false, "nearest_neighbours_Å": {"Zn–P": 2.3, "Pu–P": 2.86}, "neighbours": {"Pu": "6 P (2 at 2.86 and 4 at 2.87 Å) [PuP₆ octahedron]", "Zn1": "3 P (2 at 2.30 and 1 at 2.32 Å) [ZnP₃ trigonal plane]", "Zn2": "4 P (1 at 2.40, 1 at 2.45 and 2 at 2.47 Å) [ZnP₄ tetrahedron, angles 106 to 118°]", "P1": "5 Zn (2 at 2.30, 1 at 2.32 and 2 at 2.40 Å)", "P2": "3 Zn (1 at 2.45 and 2 at 2.47 Å) and 3 Pu (1 at 2.86 and 2 at 2.87 Å)"}, "shortest_distances_of_other_pairs_Å": {"Zn–Zn": 3.12, "Pu–Zn": 3.43}, "lowest_mixture_of_other_formulas": [{"formula": "Zn3P2", "space_group": "P4_2/nmc", "share_of_atoms": 0.714, "formation_energy_eV_per_atom": -0.277, "structure_is_from": "the Materials Project"}, {"formula": "PuP", "space_group": "Fm-3m", "share_of_atoms": 0.286, "formation_energy_eV_per_atom": -1.485, "structure_is_from": "the Materials Project"}], "energy_above_that_mixture_meV_per_atom": -54}, "notes_on_the_results": {"notes": ["The crystal's relaxation began in space group P6_3/mmc with 14 atoms in the primitive cell, and didn't keep that symmetry.", "Through its 6 P, Pu shares edges with 6 Pu and 6 Zn, and corners with 6 Zn. Through its 3 P, Zn1 shares corners with 12 Zn (Zn–P–Zn 83 to 121°). Through its 4 P, Zn2 shares edges with 3 Pu, and corners with 3 Pu and 10 Zn (Zn–P–Zn 83 to 166°).", "The formation energy is relative to distorted δ-Pu (not its usual form, antiferromagnetic in r²SCAN, unlike the real metal), hcp Zn and black P (measured enthalpies usually start from red P or else from white P, which lies higher).", "Another structure of this formula, one built by analogy with a form of CeZn₃P₃, in space group P6_3/mmc, lies 1 meV per atom above the crystal, which counts as a tie, and has nearly the same volume.", "Spin–orbit coupling changes the gap by at most a third, and on average narrows the direct gaps by under a third of the least one, so the bands are taken not to be inverted by it. Its band edges weren't searched for again with spin–orbit coupling, so its gap with that may be too wide.", "In r²SCAN, a gap as narrow as this crystal's is often half the real one, or less."]}, "run_times": {"relaxation_and_ground_state": ["The learned potential PET-OMat, first guess at the structure, which DFT may not use (14 atoms): 10 s on 4 vCPUs (AMD EPYC).", "r²SCAN single point, 2 runs (14 atoms, spin-polarised): 42 s (72 k-points) and 58 s (200 k-points, light settings) on 4 vCPUs (Intel Xeon).", "r²SCAN single point, 16 runs (spin-polarised): from 17 s (14 atoms, 200 k-points, light settings) to 5.2 min (28 atoms, 100 k-points) on 16 vCPUs, summing to 42 min.", "r²SCAN relaxation, 5 runs (spin-polarised): from 2.0 min (14 atoms, 200 k-points, 8 steps) to 9.9 min (28 atoms, 30 k-points, 14 steps) on 16 vCPUs (Intel Xeon), summing to 37 min.", "r²SCAN single point with band energies, 3 runs (28 atoms, spin-polarised): from 51 s (20 k-points, bands at 13 k-points) to 2.6 min (100 k-points, bands at 65 k-points) on 16 vCPUs (Intel Xeon), summing to 5.4 min.", "r²SCAN+SOC single point with band energies (28 atoms, 20 k-points, bands at 13 k-points): 10 min on 16 vCPUs (Intel Xeon).", "Together these used 25 vCPU-hours."]}}